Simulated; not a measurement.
{"formula": "Mg2MnWO6", "space_group": "R3", "property": "surface energy and band edges", "of": {"face": "(0 0 0 1)", "terminations": ["Mg, with 3 O at 0.93 Å beneath it as cut", "Mn, with 3 O at 0.83 Å beneath it as cut"]}, "method": {"name": "r²SCAN+U (U = 1.7 eV on Mn and 3 eV on W) on a slab", "program": "dft"}, "notes": ["The cut breaks 12.9 Mg–O (2.14 Å) and 12.9 Mn–O (2.34 Å) bonds per nm², for the two new faces together.", "The slab's two sides differ, so its energy and stress are their means, and any pair of numbers is in the order of the terminations.", "With a U, the d or f electrons at a face may have several states, and no other was sought.", "The slab is bare and stoichiometric. A learned potential (PET-OMat) chose its cut.", "The values leave out spin–orbit coupling.", "The remaining notes are on the crystal's structure and ground state.", "In our tests on oxides of divalent Mn or Ni, the gap in r²SCAN with a U was mostly too narrow, by up to 1.8 eV.", "With spin–orbit coupling a gap in r²SCAN+U is usually too narrow, so it needn't be nearer the real one than the gap without.", "r²SCAN+U can choose the wrong magnetic order, or give one to a crystal that really has none."], "caution": "Some of these results are doubtful; see the notes after them.", "structure": {"cell": {"a": 5.182, "c": 14.025}, "sites": [["Mg", "3a", 0, 0, 0], ["Mg", "3a", 0, 0, 0.4999], ["Mn", "3a", 0, 0, 0.2167], ["W", "3a", 0, 0, 0.7035], ["O", "9b", 0.0035, 0.6424, 0.4338], ["O", "9b", 0.0077, 0.291, 0.6093]], "relaxed_in": "r²SCAN+U (U = 1.7 eV on Mn and 3 eV on W)", "starting_structure": "a calculated one from the Materials Project", "slab": {"atoms": 60, "thickness_A": 28.0, "surface_cell": {"a": 5.18, "b": 5.18, "gamma": 120.0}}}, "values": {"mean_surface_energy_J_per_m2": null, "ionisation_energy_eV": null, "electron_affinity_eV": null}, "ground_state": {"method": "r²SCAN+U", "program": "dft", "energy_above_hull_meV_per_atom": 17, "magnetic_order": "antiferromagnetic"}, "notes_on_the_results": {"notes": ["As cut, the slab has an electric field inside, from a polar cut or from charge that passes between its sides, and it wasn't relaxed. Another termination of this face needn't have one. Such a field tilts a slab's levels, and makes its energy depend on its thickness. So its figures are unreliable, and none is given as a value."], "on_the_method": {"known_error": "None applies, since it gives no value."}}, "run_times": {"this_property": ["The learned potential PET-OMat, first guess at the structure, which DFT may not use (20 atoms): 14 s on 4 vCPUs (AMD EPYC).", "The learned potential PET-OMat, screening and relaxations of candidate slabs, 10 runs: from 7 s (at most 96 atoms) to 9.3 min (at most 200 atoms, 7 faces) on 16 vCPUs, summing to 24 min.", "r²SCAN+U single point, 21 runs (spin-polarised): from 17 s (20 atoms, 84 k-points) to 11 min (120 atoms, 44 k-points, cell with vacuum) on 16 vCPUs, summing to 77 min.", "r²SCAN+U single point, 4 runs (20 atoms, spin-polarised): from 34 s (56 k-points) to 45 s (72 k-points) on 4 vCPUs (Intel Xeon), summing to 2.5 min.", "r²SCAN+U single point, 3 runs (180 atoms, spin-polarised, cell with vacuum): from 13 min to 18 min (both of those: 28 k-points) on 32 vCPUs, summing to 44 min.", "r²SCAN+U relaxation in a fixed cell, 2 runs (spin-polarised, cell with vacuum): 5.1 min (120 atoms, 4 k-points, 6 steps) and 22 min (180 atoms, 6 k-points, 9 steps) on 16 vCPUs.", "r²SCAN+U single point with band energies (180 atoms, 8 k-points, bands at 17 k-points, spin-polarised, cell with vacuum): 12 min on 16 vCPUs (AMD EPYC).", "r²SCAN+U single point with band energies (20 atoms, 32 k-points, bands at 1 k-point, spin-polarised): 21 s on 4 vCPUs (Intel Xeon).", "HSE06 single point with band energies (20 atoms, 32 k-points, bands at 5 k-points, spin-polarised): 45 s on 16 vCPUs (AMD EPYC).", "HSE06 single point (120 atoms, 4 k-points, spin-polarised, cell with vacuum): 10 min on 16 vCPUs (AMD EPYC).", "Together these used 64 vCPU-hours.", "These runs were for 6 cuts of its faces together."]}}